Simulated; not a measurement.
{"material": "A free film of tetragonal (P4₂/nmc) Hf0.5Zr0.5O2 with (100) faces, 8 layers of cations thick, at its crystal's own lattice, with 1 × (H2O taken up) on each face of the cell", "series": ["A free film of tetragonal (P4₂/nmc) Hf0.5Zr0.5O2 with (100) faces, 8 layers of cations thick, at its crystal's own lattice, with both faces ended alike. What changes is the ending.", "A free film of a compound in the phase tetragonal (P4₂/nmc) with (100) faces, 8 layers of cations thick, at its crystal's own lattice, with 1 × (H2O taken up) on each face of the cell. What changes is the compound.", "A free film of Hf0.5Zr0.5O2 with faces that come from the fluorite cube's {110}, 8 layers of cations thick, at its crystal's own lattice, with 1 × (H2O taken up) on each face of the cell. What changes is the phase and its face.", "A free film of tetragonal (P4₂/nmc) Hf0.5Zr0.5O2 with (100) faces, 8 layers of cations thick, at its crystal's own lattice, with n × (H2O taken up) on each face of the cell. What changes is the number n."], "method": "Plane-wave PAW DFT in VASP 6.6.1, with static nuclei and a 600 eV cutoff, on a neutral periodic film of Hf8Zr8O34H4 with 14 Å of vacuum and a dipole correction. It was cut from the crystal's r²SCAN+rVV10 structure (indexed on a cell of 3.580, 3.580 and 5.181 Å at 90.0°, 90.0° and 90.0°), with a face of 5.181 × 7.160 Å at 90.0°. Hf and Zr fill alternate planes, which cross the film. Energies are on a 2×1 k-mesh that is shifted off Γ. Levels are on a 2×2 one with Γ, which can miss a band's edge, and so are HSE06's energies, as differences from r²SCAN+rVV10's. One-shot HSE06 is HSE06's energy and levels on r²SCAN+rVV10's orbitals, without self-consistency. There is no vibrational energy, substrate or electrode. The learned potential PET-MAD, with an electrostatic term of ours, relaxed 453 arrangements of a face on 1 cut of the crystal, with the inside held, and then 48 whole films. It also relaxed 11 starts made from the forms that like films take at another thickness or strain, in a smaller cell or in a like compound, or from its own with Hf and Zr exchanged. With steps from PET-MAD, r²SCAN+rVV10 relaxed 6 structures, and this is the lowest that keeps the phase. The others ended +0.00, +0.05, +0.07, -0.24 and -0.24 eV from it. No larger cell was searched, and no other phase unless this film or a like one fell into it. Every atom was free, with no symmetry. The other functionals' values are single points on that structure and on its crystal's. By our own marks, a film keeps its phase if at most a twentieth of its middle layers' bonds break, as few are new, and as vectors they lie within 0.3 Å of the crystal's on average, and keep 40% of the differences between their lengths. A bond that moves by over 1.2 Å counts as broken.", "known_errors": ["r²SCAN+rVV10's adsorption energies of water, with no vibrations, against 10 heats measured on oxides' powders: 39% off on average (our mark is 25%), and 10 are too large in size; the changes between them are 59% off (mark 50%), and 26 of 33 go the right way. This missed our marks.", "r²SCAN+rVV10's adsorption energies of water and ammonia, with no vibrations, against 6 from thermal desorption off single faces of TiO2 and MgO: 24% off on average (our mark is 25%), and 5 are too large in size; the changes between them are 40% off (mark 50%), and 6 of 6 go the right way. This met our marks.", "r²SCAN+rVV10's surface energies with water, against 7 measured on powders: 62% off on average (our mark is 25%), and 0 are too large in size; the changes between them are 92% off (mark 50%), and 13 of 17 go the right way. This missed our marks.", "The crystals' ionisation energies in HSE06, one-shot or self-consistent, against 9 from photoemission on oxides and GaN: 7% off on average (our mark is 10%), and 3 are too large in size; the changes between them are 71% off (mark 50%), and 24 of 27 go the right way. This missed our marks.", "A search with twice the effort, from another seed, found a lower form, by over 0.02 J/m², in 3 of 34 films with an ending or moved ions that keep their phase. The largest gain was 0.09 J/m², or 8% of their mean surface energy.", "The records give the forms so found, but a film with no such start may have missed as much.", "With hydrogen on the faces, the levels depend on which of several nearly tied arrangements is lowest. In 33 of our first 94 watered films with several forms, those within 0.1 eV of each other differed by over 0.5 eV in the vacuum's step, and by up to 1.9 eV, or 30% of an ionisation energy.", "In PBEsol, Quantum ESPRESSO's energies for each area differ from VASP's by 1.1% on average, in 82 of our bare films.", "On average over the 306 of our bare Hf0.5Zr0.5O2 films that had both, one-shot HSE06 differs from self-consistent HSE06 by 0.2% in the energy for each area, +0.05 eV (+0.6%) in the ionisation energy and +0.13 eV (+2.4%) in the gap."], "doubts": ["Some of these results are doubtful; see the notes after them."], "thickness_at_the_crystal's_density_nm": 1.43, "r²SCAN+rVV10_phase": "Of the 96 bonds that its middle has as cut, it has broken 2, and it has made 0 new. As vectors they lie 0.20 Å from the crystal's, and have 96% of the differences between their lengths. The coordination there is 6.6. So it keeps its phase. It is only metastable, as another film that was found lies 0.24 eV a cell (15 meV per cation) lower in r²SCAN+rVV10, at the same lattice. Of the 96 bonds that that one's middle has as cut, it has broken 6, and it has made 0 new. As vectors they lie 0.43 Å from the crystal's, and have 38% of the differences between their lengths. The coordination there is 6.5. So it has left its phase, as it was cut. Of the compound's crystals that we calculated, each turned and strained to fit, the nearest to its middle is tetragonal (P4₂/nmc), with the atoms a root-mean-square 0.28 Å off, and the next is polar orthorhombic (Pca2₁), at 0.49 Å. That is no close fit.", "energies": {"about": "The film's energy over that of its crystal and the gases, for the area of its two faces, so it's their mean. The cell takes up 2 H2O, as free molecules at 0 K.", "surface_energy_J_per_m2": {"r²SCAN+rVV10": 0.903, "r²SCAN": 0.708, "PBEsol": 0.648, "LDA": 0.72, "one-shot HSE06": 0.638, "spread_as_percent_of_the_main_value": 29}, "the_compound's_usual_phase": "monoclinic (P2₁/c)", "the_film's_energy_over_that_phase's_crystal_and_the_gases_meV_per_cation": {"r²SCAN+rVV10": 355.8, "r²SCAN": 318.6, "PBEsol": 294.2, "LDA": 292.8, "one-shot HSE06": 310.0}, "its_own_crystal's_part_of_that_meV_per_cation": {"r²SCAN+rVV10": 94.5, "r²SCAN": 113.7, "PBEsol": 106.7, "LDA": 84.5, "one-shot HSE06": 125.5}, "coverage": "2.70 × (H2O taken up) per nm²", "energy_of_the_change_from_the_bare_film_eV": {"for": "each (H2O taken up)", "r²SCAN+rVV10": -2.311, "r²SCAN": -2.171, "PBEsol": -2.087, "LDA": -2.574, "one-shot HSE06": -2.098, "methods_agree_on_the_sign": "yes"}}, "r²SCAN+rVV10_stress": {"about": "The film's stress beyond its crystal's, as the mean of its two faces. It's positive where a face would shrink, and x is along the cell's first axis.", "surface_stress_N_per_m": {"xx": -1.46, "yy": 1.76, "xy": 0.86}}, "levels_eV": {"the_top's_vacuum_over_the_bottom's": {"r²SCAN+rVV10": 0.0, "r²SCAN": 0.0, "PBEsol": 0.0, "LDA": 0.0}, "about_the_edges": "Against the vacuum beside each face. The film's own edges are its last filled and first empty levels, wherever in the film they lie. The crystal's edges are those of the bulk, placed by the mean potential at the middle layers' cations, so they leave out surface states and confinement.", "the_film's_own_edges": {"r²SCAN+rVV10": {"top": {"ionisation_energy": 6.65, "electron_affinity": 2.1}, "bottom": {"ionisation_energy": 6.65, "electron_affinity": 2.1}, "gap": 4.55}, "one-shot HSE06": {"top": {"ionisation_energy": 7.42, "electron_affinity": 1.6}, "bottom": {"ionisation_energy": 7.42, "electron_affinity": 1.6}, "gap": 5.82}}, "the_crystal's_edges": {"r²SCAN+rVV10": {"top": {"ionisation_energy": 6.79, "electron_affinity": 1.98}, "bottom": {"ionisation_energy": 6.79, "electron_affinity": 1.98}, "gap": 4.81}, "one-shot HSE06": {"top": {"ionisation_energy": 7.49, "electron_affinity": 1.47}, "bottom": {"ionisation_energy": 7.49, "electron_affinity": 1.47}, "gap": 6.01}}, "change_in_the_crystal's_ionisation_energy_from_the_bare_film_as_the_faces'_mean": {"r²SCAN+rVV10": -0.44, "one-shot HSE06": -0.44, "methods_agree_on_the_sign": "yes"}}, "r²SCAN+rVV10_structure": {"about": "Coordinations are Hoppe's effective ones, with their weighted bond lengths. An anion's charge is Bader's, with its hydrogens'. A face's anions are those down to 1.2 Å under its outer layer of cations.", "space_group_within_0.05_A": "P-1", "its_cut_leaves_two_like_faces": true, "the_crystal": {"coordination": 6.7, "bond_A": 2.15, "bader_charge_e": 2.68, "anions": ["8 O on 4 cations at 2.22 Å, -1.34 e"]}, "layers_of_cations_from_the_top": {"coordination": [5.9, 7.0, 6.5, 6.7, 6.7, 6.5, 7.0, 5.9], "bond_A": [2.089, 2.163, 2.14, 2.15, 2.15, 2.14, 2.164, 2.089], "bader_charge_e": [2.63, 2.68, 2.67, 2.68, 2.68, 2.67, 2.68, 2.63]}, "spacings_between_them_A": [1.436, 2.056, 1.629, 1.943, 1.63, 2.055, 1.437], "their_changes_from_the_crystal's_percent": [-19.8, 14.8, -9.0, 8.6, -9.0, 14.8, -19.7], "each_face's_anions_and_any_foreign_ones_inside": {"top": ["3 O on 3 cations at 2.10 Å, -1.31 e", "1 OH on 1 cation at 2.02 Å, -0.68 e", "1 OH on 2 cations at 2.21 Å, -0.71 e"], "bottom": ["3 O on 3 cations at 2.10 Å, -1.31 e", "1 OH on 1 cation at 2.02 Å, -0.68 e", "1 OH on 2 cations at 2.21 Å, -0.71 e"]}, "cell_A": [[5.181, 0.0, 0.0], [0.0, 7.16, 0.0], [0.0, 0.0, 31.0]], "fractional_positions": {"H": "0.8450 0.7181 0.7748; 0.7387 0.9983 0.7316; 0.7614 0.7517 0.2683; 0.6568 0.0316 0.2252", "O": "0.9388 0.8051 0.7572; 0.7322 0.0832 0.7069; 0.3104 0.4901 0.7066; 0.8292 0.4901 0.7023; 0.2393 0.9914 0.6969; 0.8281 0.7706 0.6502; 0.3370 0.7296 0.6432; 0.3434 0.2634 0.6427; 0.8383 0.2504 0.6408; 0.2288 0.9999 0.5903; 0.7018 0.5209 0.5896; 0.7263 0.9937 0.5862; 0.1924 0.4954 0.5798; 0.3042 0.7583 0.5307; 0.8005 0.2541 0.5292; 0.8034 0.7475 0.5279; 0.3046 0.2402 0.5276; 0.1951 0.5095 0.4721; 0.6966 0.0022 0.4719; 0.6993 0.4956 0.4706; 0.1958 0.9914 0.4691; 0.3076 0.2544 0.4200; 0.7735 0.7561 0.4136; 0.7982 0.2288 0.4102; 0.2710 0.7499 0.4095; 0.6619 0.4995 0.3590; 0.1569 0.4864 0.3571; 0.1631 0.0203 0.3566; 0.6720 0.9792 0.3496; 0.2610 0.7585 0.3030; 0.6710 0.2597 0.2975; 0.1897 0.2599 0.2931; 0.7683 0.6665 0.2928; 0.5626 0.9446 0.2427", "Hf": "0.0812 0.7208 0.6999; 0.5755 0.4987 0.6532; 0.0239 0.2424 0.5821; 0.5138 0.9981 0.5305; 0.9861 0.7517 0.4693; 0.4759 0.5075 0.4177; 0.9247 0.2512 0.3466; 0.4189 0.0292 0.2999", "Zr": "0.0728 0.2541 0.6929; 0.5305 0.9955 0.6470; 0.0149 0.7485 0.5855; 0.5028 0.5021 0.5319; 0.9970 0.2476 0.4678; 0.4850 0.0013 0.4143; 0.9696 0.7542 0.3528; 0.4275 0.4958 0.3068"}}, "notes_on_the_results": {"doubts": ["The bare film that its change counts from is only metastable, 0.30 J/m² over one that has left the phase, in r²SCAN+rVV10.", "No barrier towards the lower film was calculated, so this one may only rest on a shoulder on the way there."]}, "run_times": ["a crystal's r²SCAN+rVV10 relaxation in VASP, with steps from PET-MAD, 6 runs (12 to 24 atoms): 246 to 776 s each on 16 vCPUs (AMD EPYC, Intel Xeon).", "a search of the faces with the learned potential PET-MAD, 5 runs (48 to 54 atoms): 225 to 532 s each on 16 vCPUs (AMD EPYC, Intel Xeon).", "a film's r²SCAN+rVV10 relaxation in VASP, with steps from PET-MAD, 12 runs (48 to 54 atoms): 497 to 2,193 s each on 16 vCPUs (AMD EPYC, Intel Xeon).", "relaxations with the learned potential PET-MAD, 5 runs (48 to 54 atoms): 54 to 115 s each on 8 vCPUs (AMD EPYC, Intel Xeon).", "a film's single points in VASP, in r²SCAN+rVV10, r²SCAN, PBEsol and the LDA, with Bader's charges by critic2, 2 runs (48 to 54 atoms): 648 to 788 s each on 16 vCPUs (AMD EPYC).", "a film's one-shot HSE06 single point in VASP, after one in r²SCAN+rVV10, 2 runs (48 to 54 atoms): 612 to 977 s each on 16 vCPUs (AMD EPYC).", "a crystal's single points in VASP, in r²SCAN+rVV10, r²SCAN, PBEsol and the LDA, with Bader's charges by critic2 (12 atoms): 167 s on 8 vCPUs (AMD EPYC).", "a crystal's one-shot HSE06 single point in VASP, after one in r²SCAN+rVV10, 3 runs (12 atoms): 121 to 210 s each on 8 vCPUs (AMD EPYC, Intel Xeon).", "a crystal's single points in VASP, in r²SCAN+rVV10, r²SCAN, PBEsol and the LDA, with Bader's charges by critic2, 2 runs (12 atoms): 173 to 322 s each on 16 vCPUs (AMD EPYC).", "a film's HSE06 single point in VASP, after one in r²SCAN+rVV10 (48 atoms): 4,348 s on 32 vCPUs (AMD EPYC).", "a crystal's HSE06 single point in VASP, after one in r²SCAN+rVV10 (12 atoms): 1,375 s on 32 vCPUs (AMD EPYC).", "a molecule's r²SCAN+rVV10 relaxation in VASP, and its single points in the other functionals (3 atoms): 457 s on 16 vCPUs (AMD EPYC)."]}